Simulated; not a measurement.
{"formula": "K3AgS2", "space_group": "R-3c", "property": "orbital make-up of the electronic states", "method": {"name": "r²SCAN+rVV10, with Löwdin's projections of the states", "program": "our DFT code", "known_error": "In our tests on 61 crystals, our DFT code and VASP agreed within 0.05 eV on a centre and 1 point on a share nine times in ten, but another choice of orbitals often changes a share by 10 to 60% of itself, and typically moves a centre by 0.1 eV, or by 0.3 for an early metal's d and 0.7 for a metal's p."}, "notes": ["Our DFT code projects the states on free atoms' orbitals, made orthogonal by Löwdin's method, and our own script averages over energy, so counts and shares are approximate.", "A shell's centre is the mean energy of the middle 80% of its filled states, over all its element's atoms, and its marks are the means around their 10% and 90% points. Its count includes its share of the bonds, so a formally empty shell has one too.", "Energies are from the valence-band top, and states are counted down to −12 eV, or −17 for K 3p and S 3p. A shell may have gaps between its marks, so its centre is a mean and needn't be a level. Weight in a distant band can pull a mark far out, and the centre too.", "The shares of the highest filled and the lowest empty state are means over any states that are degenerate with them. Those within 0.3 eV can differ, since a flatter band nearby can outweigh that state.", "The remaining notes are on the crystal's structure and ground state.", "r²SCAN+rVV10 puts Cu's and Ag's filled d levels too high, so such a compound's gap is typically 0.6 to 1.1 eV too narrow, and can close."], "caution": "Some of these results are doubtful; see the notes after them.", "values": {"filled_shells": {"K 3p": {"electrons_per_atom": 6.0, "centre_eV": -13.09, "lower_mark_eV": -13.2, "upper_mark_eV": -13.0}, "Ag 4d": {"electrons_per_atom": 9.8, "centre_eV": -3.34, "lower_mark_eV": -4.0, "upper_mark_eV": -2.1}, "S 3p": {"electrons_per_atom": 5.3, "centre_eV": -0.8, "lower_mark_eV": -2.7, "upper_mark_eV": -0.1}}, "shares_within_0.3_eV_of_the_valence_band_top_percent": {"S 3p": 83, "Ag 4d": 11, "the rest": 6}, "shares_within_0.3_eV_of_the_conduction_band_bottom_percent": {"S 3p": 13, "Ag 4d": 7, "the rest": 80}, "shares_of_the_highest_filled_state_percent": {"S 3p": 86, "Ag 4d": 10, "the rest": 3}, "shares_of_the_lowest_empty_state_percent": {"S 3p": 11, "Ag 4d": 8, "the rest": 81}}, "structure": {"cell": {"a": 8.486, "c": 17.916}, "sites": [["K", "18e", 0.2776, 0, 0.25], ["Ag", "6b", 0, 0, 0], ["S", "12c", 0, 0, 0.1304]], "relaxed_in": "r²SCAN+rVV10", "starting_structure": "a calculated one, made by putting other elements into a structure from the Materials Project or the Crystallography Open Database and relaxing it with the learned potential PET-OMat"}, "ground_state": {"method": "r²SCAN+rVV10", "program": "our DFT code", "energy_above_hull_meV_per_atom": 0, "magnetic_order": "none"}, "notes_on_the_results": {"notes": ["The highest energy at which K 3p holds most of the states is −12.92 eV, and the next band begins 1.70 eV above that.", "The rest of the states lies in shells that aren't named, such as most elements' outer s, or in no orbital, as between the atoms. At the conduction-band bottom it is so large that the named shells are a poor description. Most metals' empty p shells aren't projected on, so their neighbours' counts and shares take in part of that weight."]}, "run_times": {"this_property": ["Our DFT code, r²SCAN+rVV10 single point with density of states (12 atoms, 4×4×4 k-mesh, 8×8×8 k-mesh for the density of states): 23 s on 16 vCPUs (Intel Xeon)."]}}